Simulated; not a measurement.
{"formula": "CoPd4Pt5", "space_group": "P4/mmm", "property": "relaxed structure and formation energy", "method": {"name": "r²SCAN", "program": "dft", "known_error": "On magnetic metals in our tests, it missed measured formation enthalpies by 0.08 eV per atom and volumes by 2% on average."}, "notes": ["A learned potential took the relaxation's first steps, and DFT finished it. No distortion of lower symmetry was looked for, except any that an order of spins or orbitals brings, so the crystal may be unstable against one.", "The values with spin–orbit coupling rest on a further run, with no atom moved and the spins started along c. All the others leave it out.", "The hull is built from a list of measured and predicted phases of these elements, in the same method. Most of those were relaxed by a learned potential and then loosely by DFT, which in a few left the potential's cell as it was.", "In our tests the cohesive energies of 22 transition metals missed by 0.4 eV per atom on average, and a compound carries its elements' errors in proportion.", "The states at the Fermi level are averaged over about 0.1 eV.", "A label such as Pd1 counts that element's sites, in the structure's order.", "Our list of phases has no other structure of this formula, so none was compared.", "r²SCAN puts the magnetic metals Cr, Fe and Co too low in energy beside many of their compounds, so one that has been made can seem unstable, most of all where that element is among its competing phases. In our tests, the formation energies of CoSb, Co₂P, Zr₂Co, HfCo₂, FeGe, FeSi and Cr₃Si lay about 0.1 to 0.2 eV per atom above measured ones, but those of Pt's alloys with Cr or Fe (CrPt₃, FePt, FePt₃ and Fe₃Pt) lay about as far below.", "r²SCAN can give a metal moments that are too large, or that the real one lacks, and can choose the wrong order."], "structure": {"cell": {"a": 2.742, "c": 19.602}, "sites": [["Co", "1a", 0, 0, 0], ["Pd", "2g", 0, 0, 0.1943], ["Pd", "2g", 0, 0, 0.3983], ["Pt", "1d", 0.5, 0.5, 0.5], ["Pt", "2h", 0.5, 0.5, 0.0902], ["Pt", "2h", 0.5, 0.5, 0.2968]], "relaxed_in": "r²SCAN", "before_relaxation": {"source": "a calculated one from the Alexandria database", "space_group": "P4/mmm", "cell": {"a": 2.762, "c": 19.747}, "sites": [["Co", "1a", 0, 0, 0], ["Pd", "2g", 0, 0, 0.1937], ["Pd", "2g", 0, 0, 0.3983], ["Pt", "1d", 0.5, 0.5, 0.5], ["Pt", "2h", 0.5, 0.5, 0.0897], ["Pt", "2h", 0.5, 0.5, 0.2967]]}}, "values": {"formation_energy_eV_per_atom": -0.069, "energy_above_hull_meV_per_atom": 10, "cohesive_energy_eV_per_atom": 5.02, "band_gap_eV": 0.0, "states_at_fermi_level_per_eV_per_atom": 1.32, "unenhanced_sommerfeld_coefficient_mJ_per_K2_per_mol_of_atoms": 3.11, "density_g_per_cm3": 16.45, "volume_Å3_per_atom": 14.74, "magnetic_order": "ferromagnetic", "kind_of_order_is_decided_in_this_method": true, "net_moment_μB_per_formula_unit": 4.99, "formation_energy_with_spin_orbit_eV_per_atom": -0.07, "band_gap_with_spin_orbit_eV": 0.0, "states_at_fermi_level_with_spin_orbit_per_eV_per_atom": 1.3, "dimensions_of_bonding": 3, "is_polar": false, "nearest_neighbours_Å": {"Co–Pt": 2.62, "Pd–Pd": 2.74, "Pt–Pt": 2.74}, "neighbours": {"Co": "8 Pt at 2.62 Å and 4 Co at 2.74 Å [cuboctahedron]", "Pd1": "4 Pd at 2.74 Å and 8 Pt (4 at 2.79 and 4 at 2.81 Å) [cuboctahedron]", "Pd2": "4 Pd at 2.74 Å and 8 Pt at 2.78 Å [cuboctahedron]", "Pt1": "4 Pt at 2.74 Å and 8 Pd at 2.78 Å [cuboctahedron]", "Pt2": "4 Co at 2.62 Å, 4 Pt at 2.74 Å and 4 Pd at 2.81 Å [cuboctahedron]", "Pt3": "4 Pt at 2.74 Å and 8 Pd (4 at 2.78 and 4 at 2.79 Å) [cuboctahedron]"}, "shortest_distances_of_other_pairs_Å": {"Co–Pd": 3.81}, "lowest_mixture_of_other_formulas": [{"formula": "CoPd2Pt5", "space_group": "I4/mmm", "share_of_atoms": 0.6, "formation_energy_eV_per_atom": -0.096, "structure_is_by_analogy": true}, {"formula": "Pd3Pt", "space_group": "Cmmm", "share_of_atoms": 0.3, "formation_energy_eV_per_atom": -0.026, "structure_is_by_analogy": true}, {"formula": "CoPdPt2", "space_group": "P4/mmm", "share_of_atoms": 0.1, "formation_energy_eV_per_atom": -0.133, "structure_is_by_analogy": true}], "energy_above_that_mixture_meV_per_atom": 10}, "notes_on_the_results": {"notes": ["The formation energy is relative to ferromagnetic fcc Co (lower in r²SCAN than its usual form), fcc Pd (ferromagnetic in r²SCAN, unlike the real metal; the moments lower it by about 10 meV per atom) and fcc Pt."]}, "run_times": {"relaxation_and_ground_state": ["The learned potential PET-OMat, first guess at the structure, which DFT may not use (10 atoms): 8 s on 4 vCPUs (AMD EPYC).", "r²SCAN single point, 7 runs (10 atoms): from 11 s (288 k-points, light settings) to 1.9 min (400 k-points, spin-polarised, light settings) on 4 vCPUs (AMD EPYC), summing to 6.7 min.", "r²SCAN single point, 11 runs (spin-polarised): from 18 s (20 atoms, 144 k-points, light settings) to 6.4 min (40 atoms, 100 k-points, light settings) on 16 vCPUs, summing to 21 min.", "r²SCAN relaxation, 2 runs (spin-polarised, 5 steps): 66 s (10 atoms, 242 k-points) and 69 s (20 atoms, 196 k-points) on 16 vCPUs (AMD EPYC).", "r²SCAN single point, with its SCF unconverged (10 atoms, 288 k-points, spin-polarised, light settings): 2.5 min on 4 vCPUs (AMD EPYC).", "r²SCAN single point with band energies (10 atoms, 676 k-points, bands at 177 k-points, spin-polarised): 79 s on 16 vCPUs (AMD EPYC).", "r²SCAN single point with density of states (10 atoms, 162 k-points, 1,296-point k-mesh for the density of states, spin-polarised): 42 s on 16 vCPUs (AMD EPYC).", "r²SCAN+SOC single point with density of states (10 atoms, 162 k-points, 1,296-point k-mesh for the density of states): 2.1 min on 16 vCPUs (AMD EPYC).", "Together these used 7.9 vCPU-hours."]}}